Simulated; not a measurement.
{"formula": "Mn3Ga", "space_group": "Fm-3m", "property": "magnetocrystalline anisotropy and orbital moments", "method": {"name": "r²SCAN with spin–orbit coupling, by second variation with a local stand-in for r²SCAN's exchange–correlation kernel in the spins' response", "program": "dft", "known_error": "We haven't tested its orbital moments against measurements."}, "notes": ["Orbital moments are means over a site's atoms, within atomic spheres, in second variation, and positive where parallel to the atom's spin.", "The finest k-mesh has 729 points, with 45 empty bands and a smearing of 0.1 eV.", "The remaining notes are on the crystal's structure and ground state.", "r²SCAN can give a metal moments that are too large, or that the real one lacks, and can choose the wrong order.", "r²SCAN's large moments on Mn made several metals' volumes over 5% too large in our tests."], "caution": "The crystal's structure or ground state is in some doubt; see the notes after the results.", "structure": {"cell": {"a": 6.157}, "sites": [["Mn", "4a", 0, 0, 0], ["Mn", "8c", 0.25, 0.25, 0.25], ["Ga", "4b", 0.5, 0.5, 0.5]], "relaxed_in": "r²SCAN", "starting_structure": "a calculated one from the Materials Project"}, "values": {"anisotropy_constant_MJ_per_m3": null, "spin_magnetisation_T": 0.76, "orbital_moments_μB": {"spins along a": {"Mn1": 0.004, "Mn2": 0.003}}}, "measured": ["Measured on Mn3Ga (D0_3, Fm-3m): saturation magnetisation 0.113 T (300 K, sputtered film on V (001)).", "Measured on Mn3Ga (cubic D0_3, Fm-3m): saturation magnetisation 0.113 T (film, 300 K, on V-buffered MgO, possible atomic disorder)."], "ground_state": {"method": "r²SCAN", "program": "dft", "energy_above_hull_meV_per_atom": 15, "magnetic_order": "ferrimagnetic"}, "notes_on_the_results": {"notes": ["In the calculated order, spins are opposed in all of the Mn1–Mn2 pairs at 2.67 Å and in none of the Mn2–Mn2 pairs at 3.08 Å. An element's sites are numbered as they come in the structure. The real crystal's pattern can be another.", "Spin–orbit coupling is added to the collinear state by second variation. In r²SCAN the spin moments within atomic spheres are Mn1 −3.73, Mn2 3.78, Ga −0.09 μB.", "The crystal and its order are cubic, so to second order in the coupling no direction is favoured. The fourth-order constant that is left isn't calculated. In a metal it is usually some hundredths of a MJ/m³, but can be much more where an atom has a large orbital moment.", "The remaining notes are on the crystal's structure and ground state.", "The crystal lies 15 meV per atom above another structure of this formula, one from the Materials Project in space group I4/mmm."]}, "run_times": {"this_property": ["r²SCAN single point with force-theorem magnetic anisotropy (4 atoms, 9×9×9 k-mesh, spin-polarised): 18 s on 4 vCPUs (AMD EPYC)."]}}